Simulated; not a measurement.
{"formula": "CsPdHg3", "space_group": "Pm-3m", "property": "orbital make-up of the electronic states", "method": {"name": "r²SCAN, with Löwdin's projections of the states", "program": "our DFT code", "known_error": "In our tests on 61 crystals, our DFT code and VASP agreed within 0.05 eV on a centre and 1 point on a share nine times in ten, but another choice of orbitals often changes a share by 10 to 60% of itself, and typically moves a centre by 0.1 eV, or by 0.3 for an early metal's d and 0.7 for a metal's p."}, "notes": ["Our DFT code projects the states on free atoms' orbitals, made orthogonal by Löwdin's method, and our own script averages over energy, so counts and shares are approximate.", "A shell's centre is the mean energy of the middle 80% of its filled states, over all its element's atoms, and its marks are the means around their 10% and 90% points. Its count includes its share of the bonds, so a formally empty shell has one too.", "Energies are from the Fermi level, and states are counted down to −12 eV, or −17 for Cs 5p and Hg 5d. A shell may have gaps between its marks, so its centre is a mean and needn't be a level. Weight in a distant band can pull a mark far out, and the centre too.", "Densities of states are of both spins, and are converged to about 5%, except beside narrow peaks and in dips. Those at the Fermi level are averaged over about 0.1 eV, so beside a steep edge they take in its tail.", "The empty d shell of Cs isn't projected on, though those of Ca, Sr and Ba are. So the other atoms' figures take in part of that weight, and can read up to about a fifth higher than they would beside one of those three.", "These states are calculated without spin–orbit coupling, which would split Cs 5p and Hg 5d."], "caution": "Some of these results are doubtful; see the notes after them.", "values": {"filled_shells": {"Cs 5p": {"electrons_per_atom": 6.0, "centre_eV": -10.36, "lower_mark_eV": -10.5, "upper_mark_eV": -10.0}, "Pd 4d": {"electrons_per_atom": 9.6, "centre_eV": -2.88, "lower_mark_eV": -5.0, "upper_mark_eV": -2.2}, "Hg 5d": {"electrons_per_atom": 10.0, "centre_eV": -7.49, "lower_mark_eV": -7.9, "upper_mark_eV": -7.1}}, "states_at_the_fermi_level_per_eV_per_atom": 0.36, "mean_states_per_eV_per_atom_in_ranges_from_the_fermi_level": {"−1.5 to 0 eV": 0.23, "−0.3 to 0 eV": 0.29, "0 to 0.3 eV": 0.45, "0 to 1.5 eV": 0.51}, "shares_at_the_fermi_level_percent": {"Pd 4d": 7, "Hg 5d": 1, "the rest": 92}, "states_at_the_fermi_level_per_eV_per_atom_of_its_element": {"Pd 4d": 0.12, "Hg 5d": 0.007}}, "structure": {"cell": {"a": 5.386}, "sites": [["Cs", "1a", 0, 0, 0], ["Pd", "1b", 0.5, 0.5, 0.5], ["Hg", "3c", 0, 0.5, 0.5]], "relaxed_in": "r²SCAN", "starting_structure": "a calculated one from the Open Quantum Materials Database"}, "ground_state": {"method": "r²SCAN", "program": "our DFT code", "energy_above_hull_meV_per_atom": 0, "magnetic_order": "none"}, "notes_on_the_results": {"notes": ["Within 1.5 eV of the Fermi level the density of states, per eV and atom and averaged over about 0.1 eV, is highest (0.68) at +1.20 eV. Within 1.5 eV of the Fermi level it is lowest (0.20) at −1.05 eV.", "The rest of the states lies in shells that aren't named, such as most elements' outer s, or in no orbital, as between the atoms. At the Fermi level it is so large that the named shells are a poor description. Most metals' empty p shells aren't projected on, so their neighbours' counts and shares take in part of that weight."]}, "run_times": {"this_property": ["Our DFT code, r²SCAN single point with density of states (5 atoms, 7×7×7 k-mesh, 12×12×12 k-mesh for the density of states): 21 s on 4 vCPUs (Intel Xeon)."]}}